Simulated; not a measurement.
{"formula": "C14H10Au2CuN6", "space_group": "P2_1/c", "property": "one free layer's structure and bands, and the energy to peel it off the crystal", "method": {"name": "r²SCAN+rVV10, with HSE06 for the gap that is marked so", "program": "dft", "known_error": "Layers with moments or a Hubbard U are all but untested against measurement, and in our tests of r²SCAN+rVV10 on others its exfoliation energies lay within the wide scatter of measurements for three crystals and 35% under the one measurement for a fourth, the gaps of 11 monolayers were on average a fifth narrower than tunnelling spectra give on a substrate (which itself narrows them), and the ionisation energies of three dichalcogenides were within 0.15 eV of the usual values on a substrate, so that with the narrow gaps their affinities came out 0.4 to 0.6 eV too large, while wide-gap BN's ionisation energy was 1.5 eV too small. Those tests were all without HSE06."}, "notes": ["Energies are for each Å² that the layer has in the crystal.", "The layer's other figures leave out spin–orbit coupling.", "The free layer keeps the order of spins that it has within the crystal, and no other was tried.", "The shortest contact between the crystal's layers is N–H.", "The layer was relaxed with about 14 Å of vacuum between its images, keeping its symmetry, and wasn't tested for distortions or unstable vibrations.", "The space group and the ground state are the bulk crystal's, as are the sizes of the errors in the later notes, though their warnings about the method hold for the layer too.", "The remaining notes are on the crystal's structure and ground state.", "Without a U, the gap in r²SCAN+rVV10 of a compound with moments on an open d shell can be several times too narrow.", "r²SCAN+rVV10 can choose the wrong magnetic order, or give one to a crystal that really has none."], "caution": "Some of these results are doubtful; see the notes after them.", "structure": {"free_layer": {"layer_group_in_its_standard_setting": "p2_1/b11", "cell": {"a": 11.762, "b": 16.311, "gamma": 90.0}, "columns": ["element", "x", "y", "height_Å", "moment_within_its_sphere_μB"], "atoms": [["Cu", 0.0, 0.0, 0.0, 0.69], ["Cu", 0.5, 0.5, 0.0, 0.69], ["Au", 0.7469, 0.7562, -1.024, 0.0], ["Au", 0.7531, 0.2562, -1.024, 0.0], ["Au", 0.2469, 0.7438, 1.024, 0.0], ["Au", 0.2531, 0.2438, 1.024, 0.0], ["C", 0.1229, 0.942, -3.877, 0.0], ["C", 0.3771, 0.442, -3.877, 0.0], ["C", 0.2385, 0.9286, -3.699, 0.0], ["C", 0.2615, 0.4286, -3.699, 0.0], ["C", 0.0573, 0.9636, -2.783, 0.0], ["C", 0.4427, 0.4636, -2.783, 0.0], ["C", 0.2153, 0.4381, -2.432, 0.0], ["C", 0.2847, 0.9381, -2.432, 0.0], ["C", 0.2136, 0.9602, -1.387, 0.0], ["C", 0.2864, 0.4602, -1.387, 0.0], ["C", 0.6551, 0.6566, -1.298, 0.0], ["C", 0.8449, 0.1566, -1.298, 0.0], ["C", 0.6597, 0.3543, -0.711, 0.0], ["C", 0.8403, 0.8543, -0.711, 0.0], ["C", 0.1597, 0.1457, 0.711, 0.0], ["C", 0.3403, 0.6457, 0.711, 0.0], ["C", 0.1551, 0.8434, 1.298, 0.0], ["C", 0.3449, 0.3434, 1.298, 0.0], ["C", 0.7136, 0.5398, 1.387, 0.0], ["C", 0.7864, 0.0398, 1.387, 0.0], ["C", 0.7153, 0.0619, 2.432, 0.0], ["C", 0.7847, 0.5619, 2.432, 0.0], ["C", 0.5573, 0.5364, 2.783, 0.0], ["C", 0.9427, 0.0364, 2.783, 0.0], ["C", 0.7385, 0.5714, 3.699, 0.0], ["C", 0.7615, 0.0714, 3.699, 0.0], ["C", 0.6229, 0.558, 3.877, 0.0], ["C", 0.877, 0.058, 3.877, 0.0], ["N", 0.1022, 0.9721, -1.563, 0.06], ["N", 0.3978, 0.4721, -1.563, 0.06], ["N", 0.6028, 0.5965, -1.403, 0.0], ["N", 0.8972, 0.0965, -1.403, 0.0], ["N", 0.6039, 0.4115, -0.511, 0.03], ["N", 0.8961, 0.9115, -0.511, 0.03], ["N", 0.1039, 0.0885, 0.511, 0.03], ["N", 0.3961, 0.5885, 0.511, 0.03], ["N", 0.1028, 0.9035, 1.403, 0.0], ["N", 0.3972, 0.4035, 1.403, 0.0], ["N", 0.6022, 0.5279, 1.563, 0.06], ["N", 0.8978, 0.0279, 1.563, 0.06], ["H", 0.0833, 0.9357, -4.848, 0.0], ["H", 0.4166, 0.4357, -4.848, 0.0], ["H", 0.2082, 0.4111, -4.534, 0.0], ["H", 0.2918, 0.9111, -4.534, 0.0], ["H", 0.533, 0.4751, -2.86, 0.0], ["H", 0.967, 0.9751, -2.86, 0.0], ["H", 0.1258, 0.4285, -2.244, 0.0], ["H", 0.3742, 0.9285, -2.244, 0.0], ["H", 0.245, 0.9683, -0.379, 0.0], ["H", 0.255, 0.4683, -0.379, 0.0], ["H", 0.745, 0.5317, 0.379, 0.0], ["H", 0.755, 0.0317, 0.379, 0.0], ["H", 0.6258, 0.0715, 2.244, 0.0], ["H", 0.8742, 0.5715, 2.244, 0.0], ["H", 0.033, 0.0249, 2.86, 0.0], ["H", 0.467, 0.5249, 2.86, 0.0], ["H", 0.7082, 0.0889, 4.534, 0.0], ["H", 0.7918, 0.5889, 4.534, 0.0], ["H", 0.5834, 0.5643, 4.848, 0.0], ["H", 0.9166, 0.0643, 4.848, 0.0]], "relaxed_in": "r²SCAN+rVV10"}, "bulk_crystal": {"cell": {"a": 7.236, "b": 13.611, "c": 8.166, "beta": 91.22}, "sites": [["Cu", "2a", 0, 0, 0], ["Au", "4e", 0.4533, 0.2511, 0.2337], ["C", "4e", 0.1153, 0.0869, 0.6923], ["C", "4e", 0.1864, 0.0914, 0.5361], ["C", "4e", 0.195, 0.5767, 0.2178], ["C", "4e", 0.27, 0.5775, 0.0634], ["C", "4e", 0.2649, 0.0078, 0.4701], ["C", "4e", 0.2679, 0.1629, 0.1312], ["C", "4e", 0.3564, 0.6652, 0.6595], ["N", "4e", 0.1185, 0.0042, 0.7805], ["N", "4e", 0.1584, 0.1097, 0.0755], ["N", "4e", 0.2406, 0.6184, 0.5972], ["H", "4e", 0.0508, 0.1499, 0.7487], ["H", "4e", 0.1773, 0.1594, 0.4676], ["H", "4e", 0.1939, 0.6415, 0.2948], ["H", "4e", 0.3288, 0.6448, 0.0163], ["H", "4e", 0.3189, 0.0083, 0.3474]], "relaxed_in": "r²SCAN+rVV10", "starting_structure": "a measured one from the Crystallography Open Database"}}, "values": {"exfoliation_energy_meV_per_Å2": null, "layer_band_gap_eV": null, "layer_spacing_in_the_crystal_Å": 3.59, "shortest_contact_between_layers_Å": 2.83}, "ground_state": {"method": "r²SCAN+rVV10", "program": "dft", "energy_above_hull_meV_per_atom": 299, "magnetic_order": "ferromagnetic", "kind_of_order_is_decided_in_this_method": false}, "notes_on_the_results": {"notes": ["The state of the free layer is in doubt, since its cell was still changing at our limit on its steps. So the relaxed layer's figures are unreliable, and none is given as a value. Its structure is given as its runs left it.", "The layer changes its shape when it's freed, with atoms moving by up to 3.7 Å.", "Where the edges lie is less sure than the gap, since other valleys may come close.", "In HSE06, by the DFT code, at the same positions and without spin–orbit coupling, the layer's gap is 4.54 eV. The crystal's gap in HSE06 is 3.96 eV.", "In the DFT code's r²SCAN+rVV10, the layer's gap is 1.87 eV with spin–orbit coupling and 1.88 eV without. The run with the coupling was started with the spins along the layer's normal.", "The remaining notes are on the crystal's structure and ground state.", "The magnetic order is undecided, since the lowest states are too close to rank with confidence. The spins lie 7.2 Å or more apart and hardly couple, so they would be paramagnetic at all but the lowest temperatures."]}, "run_times": {"this_property": ["r²SCAN+rVV10 single point, 5 runs (66 atoms, spin-polarised): from 39 s (32 k-points) to 1.8 min (4 k-points, cell with vacuum) on 16 vCPUs (AMD EPYC), summing to 5.2 min.", "r²SCAN+rVV10 relaxation in a fixed cell, 11 runs (66 atoms, 4 k-points, spin-polarised, cell with vacuum): from 3.1 min (9 steps) to 7.0 min (17 steps) on 16 vCPUs (AMD EPYC), summing to 48 min.", "r²SCAN+rVV10 single point with band energies, 5 runs (66 atoms, spin-polarised, cell with vacuum): from 1.8 min (2 k-points, bands at 12 k-points) to 3.5 min (4 k-points, bands at 21 k-points) on 16 vCPUs (AMD EPYC), summing to 12 min.", "HSE06 single point with band energies, 2 runs (66 atoms, spin-polarised): 92 s (12 k-points, bands at 5 k-points) and 2.2 min (2 k-points, bands at 1 k-point, cell with vacuum) on 32 vCPUs (AMD EPYC).", "r²SCAN+rVV10+SOC single point with band energies (66 atoms, 2 k-points, bands at 12 k-points, cell with vacuum): 4.0 min on 16 vCPUs (AMD EPYC).", "Together these used 21 vCPU-hours."]}}